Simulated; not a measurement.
{"formula": "Sc6CoRu", "space_group": "I4/mmm", "property": "plasma frequency and Fermi velocity", "method": {"name": "r²SCAN", "program": "The DFT code and BoltzTraP2 26.3.1", "known_error": "In our tests on 28 metals, its plasma frequencies missed the measured ones by 13% in the median and were mostly too high, most of all in the magnets Fe and FeSn, at 1.7 and 2.6 times the measured."}, "notes": ["BoltzTraP2 interpolated the bands from 739 irreducible k-points. The sums over the Fermi surface are at 300 K, without spin–orbit coupling. The plasma frequency is Drude's, unscreened. All electrons are taken to have one mean free path λ, which isn't calculated. Correlations that make electrons heavier are left out.", "These are the figures of the magnetic order that is given, and can change much with that order.", "The remaining notes are on the crystal's structure and ground state.", "r²SCAN puts the magnetic metals Cr, Fe and Co too low in energy beside many of their compounds, so one that has been made can seem unstable, most of all where that element is among its competing phases.", "r²SCAN can give a metal moments that are too large, or that the real one lacks, and can choose the wrong order."], "structure": {"cell": {"a": 4.588, "c": 15.771}, "sites": [["Sc", "4e", 0, 0, 0.2518], ["Sc", "8g", 0, 0.5, 0.0958], ["Co", "2a", 0, 0, 0], ["Ru", "2b", 0, 0, 0.5]], "relaxed_in": "r²SCAN", "starting_structure": "a calculated one from the Alexandria database"}, "values": {"plasma_frequency_eV": 2.55, "rms_fermi_velocity_1e5_m_per_s": 2.86, "resistivity_times_mean_free_path_1e-16_ohm_m2": 24.2, "lowest_plasma_frequency_eV": 2.15, "highest_plasma_frequency_eV": 2.72, "resistivity_times_mean_free_path_along_best_axis_1e-16_ohm_m2": 21.6, "resistivity_times_mean_free_path_along_worst_axis_1e-16_ohm_m2": 31.8, "spin_polarisation_of_current_percent": 56}, "ground_state": {"method": "r²SCAN", "program": "dft", "energy_above_hull_meV_per_atom": 33, "magnetic_order": "ferromagnetic"}, "notes_on_the_results": {"notes": ["The plasma frequency is 2.72 eV in the ab plane and 2.15 along c, with a root mean square of 2.55.", "The resistivity times λ is 21.6 × 10⁻¹⁶ Ω m² in the ab plane and 31.8 along c, with a harmonic mean of 24.2.", "The mean plasma frequency is 2.25 eV for the majority spin and 1.19 eV for the minority spin, which add in squares. In these sums the two spins have 0.51 and 0.11 states per eV and atom, with root-mean-square velocities of 2.79 and 3.17 × 10⁵ m/s. With one relaxation time, the current's spin polarisation is 56%, in favour of the majority spin."]}, "run_times": {"this_property": ["r²SCAN single point with band energies, 7 runs (8 atoms, 512 k-points, spin-polarised): from 14 s (bands at 117 k-points) to 32 s (bands at 320 k-points) on 16 vCPUs (AMD EPYC), summing to 2.7 min.", "BoltzTraP2, band interpolation and Boltzmann transport, 4 runs (8 atoms, 12 bands): from 4 s (48 irreducible k-points) to 8 s (739 irreducible k-points) on 4 vCPUs (Intel Xeon), summing to 20 s.", "Together these used 45 vCPU-minutes."]}}